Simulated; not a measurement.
{"formula": "AuSbS2", "space_group": "P-1", "property": "orbital make-up of the electronic states", "method": {"name": "r²SCAN+rVV10, with Löwdin's projections of the states", "program": "our DFT code", "known_error": "In our tests on 61 crystals, our DFT code and VASP agreed within 0.05 eV on a centre and 1 point on a share nine times in ten, but another choice of orbitals often changes a share by 10 to 60% of itself, and typically moves a centre by 0.1 eV, or by 0.3 for an early metal's d and 0.7 for a metal's p."}, "notes": ["Our DFT code projects the states on free atoms' orbitals, made orthogonal by Löwdin's method, and our own script averages over energy, so counts and shares are approximate.", "A shell's centre is the mean energy of the middle 80% of its filled states, over all its element's atoms, and its marks are the means around their 10% and 90% points. Its count includes its share of the bonds, so a formally empty shell has one too.", "Energies are from the valence-band top, and states are counted down to −12 eV, or −17 for Sb 5s, Sb 5p and S 3p. A shell may have gaps between its marks, so its centre is a mean and needn't be a level. Weight in a distant band can pull a mark far out, and the centre too.", "The shares of the highest filled and the lowest empty state are means over any states that are degenerate with them. Those within 0.3 eV can differ, since a flatter band nearby can outweigh that state.", "The rest of the states lies in shells that aren't named, such as most elements' outer s, or in no orbital, as between the atoms. Most metals' empty p shells aren't projected on, so their neighbours' counts and shares take in part of that weight.", "These states are calculated without spin–orbit coupling, which would split Au 5d and Sb 5p.", "The remaining notes are on the crystal's structure and ground state.", "The gap in r²SCAN+rVV10 is typically 20 to 30% too narrow, by our tests."], "caution": "The crystal's structure or ground state is in some doubt; see the notes after the results.", "values": {"filled_shells": {"Au 5d": {"electrons_per_atom": 9.5, "centre_eV": -3.1, "lower_mark_eV": -4.9, "upper_mark_eV": -1.5}, "Sb 5s": {"electrons_per_atom": 1.8, "centre_eV": -8.27, "lower_mark_eV": -13.6, "upper_mark_eV": -1.8}, "Sb 5p": {"electrons_per_atom": 2.5, "centre_eV": null, "lower_mark_eV": null, "upper_mark_eV": -1.0}, "S 3p": {"electrons_per_atom": 4.6, "centre_eV": -2.94, "lower_mark_eV": -6.4, "upper_mark_eV": -0.6}}, "shares_within_0.3_eV_of_the_valence_band_top_percent": {"S 3p": 62, "Au 5d": 18, "Sb 5p": 6, "Sb 5s": 6, "the rest": 8}, "shares_within_0.3_eV_of_the_conduction_band_bottom_percent": {"Sb 5p": 56, "S 3p": 26, "Sb 5s": 3, "Au 5d": 2, "the rest": 14}, "shares_of_the_highest_filled_state_percent": {"S 3p": 42, "Au 5d": 26, "Sb 5p": 9, "Sb 5s": 7, "the rest": 16}, "shares_of_the_lowest_empty_state_percent": {"Sb 5p": 50, "S 3p": 27, "Sb 5s": 5, "Au 5d": 3, "the rest": 16}}, "structure": {"cell": {"a": 5.561, "b": 6.46, "c": 6.531, "alpha": 117.8, "beta": 84.66, "gamma": 100.7}, "sites": [["Au", "2i", 0.0389, 0.472, 0.2285], ["Sb", "2i", 0.3577, 0.1092, 0.3129], ["S", "2i", 0.2295, 0.8757, 0.8613], ["S", "2i", 0.4037, 0.7206, 0.2735]], "relaxed_in": "r²SCAN+rVV10", "starting_structure": "a calculated one from the Alexandria database"}, "ground_state": {"method": "r²SCAN+rVV10", "program": "our DFT code", "energy_above_hull_meV_per_atom": 86, "magnetic_order": "none"}, "notes_on_the_results": {"notes": ["Part of Sb 5p lies far down, among the s bands, which pull its lower mark down to −11.4 eV, and can pull its centre too, which comes out at −4.09 eV, so neither is given as a value.", "The remaining notes are on the crystal's structure and ground state.", "The crystal's relaxation moved far from the starting structure.", "Another structure of this formula, one built by analogy in space group C2/c, lies 39 meV per atom below the crystal."]}, "run_times": {"this_property": ["Our DFT code, r²SCAN+rVV10 single point with density of states (8 atoms, 5×5×5 k-mesh, 10×10×10 k-mesh for the density of states): 29 s on 16 vCPUs (AMD EPYC)."]}}